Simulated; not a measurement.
{"formula": "VNiIr6", "space_group": "Fmmm", "property": "Bader charges", "method": {"name": "r²SCAN, with Bader's analysis of the density", "program": "our DFT code", "known_error": "In our tests on over 100 crystals, our DFT code's and VASP's mean charges of an element differed by 0.01 e in the median, and by about 0.3 e at most, in perchlorates, where our DFT code's match a calculation with all the electrons."}, "notes": ["Sites are numbered by element in the order of the structure's list, and are given only where an element's atoms differ by 0.05 e or more.", "A Bader charge is not an oxidation state: in a salt it's usually smaller, and in an alloy it also counts how the atoms share the space.", "Our own script averages the atoms' charges, and gives any maximum of the density on a bond between two like atoms of a non-metal or metalloid to those atoms.", "Electrons between the atoms, as in an electride, count as an atom's unless the density has a maximum there.", "The values leave out spin–orbit coupling."], "values": {"mean_charges_e": {"V": 1.35, "Ni": 0.2, "Ir": -0.26}, "charges_of_unlike_sites_e": {"Ir1": -0.11, "Ir2": -0.33}, "mean_basin_volumes_Å3": {"V": 8.6, "Ni": 10.0, "Ir": 15.1}}, "structure": {"cell": {"a": 5.403, "b": 7.502, "c": 10.756}, "sites": [["V", "4a", 0, 0, 0], ["Ni", "4b", 0, 0, 0.5], ["Ir", "8i", 0, 0, 0.2528], ["Ir", "16j", 0.25, 0.25, 0.122]], "relaxed_in": "r²SCAN", "starting_structure": "a calculated one from the Alexandria database"}, "ground_state": {"method": "r²SCAN", "program": "our DFT code", "energy_above_hull_meV_per_atom": 90, "magnetic_order": "none"}, "run_times": {"this_property": ["Our DFT code, r²SCAN single point with Bader charges (8 atoms, 972 k-points): 68 s on 4 vCPUs (Intel Xeon)."]}}